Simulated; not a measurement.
{"formula": "Hf(HPO4)2·H2O", "space_group": "P2_1/c", "property": "point defect", "of": {"defect": "C on O's site", "site": ["O", "4e", 0.2719, 0.722, 0.7658]}, "method": {"name": "r²SCAN+rVV10 supercell at one k-point, searched from several starting structures in PBEsol, corrected for its size, and set against HSE06's band edges", "program": "VASP 6.6.1, with our DFT code for the band edges and the permittivity, and pydefect 0.10.1 for the correction", "known_error": "Twenty-four acceptors' levels were 0.26 eV from measured ones on average, and mostly too deep; formation energies were 0.5 eV off for Schottky and Frenkel pairs, nearly all in halides, and a like calculation of neutral oxygen vacancies was 0.8 eV off."}, "notes": ["Only the nearest neighbours are listed, so longer bonds may be left out.", "The remaining notes are on the crystal's structure and ground state.", "The gap in r²SCAN+rVV10 is typically 20 to 30% too narrow, by our tests."], "caution": "Some of these results are doubtful; see the notes after them.", "values": {"stable_charges": null, "transition_levels": null, "formation_energy_with_fermi_level_at_valence_band_top_eV": null, "formation_energy_with_fermi_level_in_mid_gap_eV": null}, "structure": {"cell": {"a": 8.872, "b": 5.125, "c": 16.065, "beta": 111.76}, "sites": [["Hf", "4e", 0.2412, 0.2498, 0.4892], ["H", "4e", 0.16, 0.1012, 0.2437], ["H", "4e", 0.2073, 0.6189, 0.2508], ["H", "4e", 0.3251, 0.77, 0.3305], ["H", "4e", 0.4286, 0.7416, 0.7302], ["P", "4e", -0.0057, 0.7502, 0.3845], ["P", "4e", 0.4779, 0.757, 0.6074], ["O", "4e", 0.0476, 0.0296, 0.9112], ["O", "4e", 0.0933, 0.2416, 0.7207], ["O", "4e", 0.1243, 0.1554, 0.5737], ["O", "4e", 0.138, 0.5642, 0.9068], ["O", "4e", 0.2719, 0.722, 0.7658], ["O", "4e", 0.3336, 0.5785, 0.5622], ["O", "4e", 0.3704, 0.1668, 0.908], ["O", "4e", 0.437, 0.0377, 0.5737], ["O", "4e", 0.4769, 0.2459, 0.7893]], "relaxed_in": "r²SCAN+rVV10", "starting_structure": "a calculated one from the Materials Project"}, "ground_state": {"method": "r²SCAN+rVV10", "program": "our DFT code", "energy_above_hull_meV_per_atom": 0, "magnetic_order": "none"}, "notes_on_the_results": {"notes": ["Charges from +2 to −2 were calculated, in a supercell of 128 atoms whose images lie 10.2 Å apart. There, at one mean-value k-point, away from Γ, VASP relaxed 18 defect structures with PBEsol, and then, with r²SCAN+rVV10, the best at each charge that the defect held. A relaxation stops, often at its first step in the second functional, once it is predicted to gain under 4 meV more in the first or 8 meV in the second, and that gain is counted. One that runs out of steps may have up to 50 meV left. The size correction (after Kumagai and Oba) uses a static permittivity of 5.3 to 7.5 by axis. Of two sites it is on the one that is lowest at a charge of −2, by 3.43 eV in PBEsol. Its other charges were started only there, and on another site its levels may differ. Of the nine sites that O has, only three were calculated.", "The band edges are HSE06's, by our DFT code, 7.7 eV apart. Aligned by the mean electrostatic potential, HSE06's valence-band top lies 0.85 eV below r²SCAN+rVV10's, and its conduction-band bottom 0.52 eV above r²SCAN+rVV10's, whose gap is 6.31 eV with the supercell's settings. These values leave out spin–orbit coupling, which narrows the ground state's gap by 0.05 eV. Unless it is said below, a deep level stays put while those edges move, so its depth changes by that edge's shift.", "The defect's levels aren't settled, since at a charge of +2, +1, 0 and −1 a run didn't finish or didn't settle.", "The study goes on without counting those runs of the defect, so none of the numbers below is settled. That leaves no calculated state at a charge of +2, though one there may be stable. It may lie far lower, so any formation energy below may be far too high, and any charge beyond those that were calculated is a guess. As the Fermi level rises through the gap, the defect's charge goes from 0 to −2. (0/−2) lies 3.57 eV above the valence-band top and 4.11 eV below the conduction-band bottom. It takes more than one electron at once (negative U), and there the charge −1 lies 0.77 eV higher with its hole self-trapped (and its self-interaction taken out).", "At a charge of −2, it has 4 H at 1.09 Å, where O had 2 H at 0.97 Å, and lies 0.3 Å off the site, and 2 H atoms have moved 1.2 to 1.5 Å off their sites. At a charge of 0, it has 3 H at 1.09 Å, where O had 2 H at 0.97 Å, and lies 1.2 Å off the site, and 3 H atoms have moved 0.7 to 1.0 Å off their sites.", "Formation energy, not settled: 2.78 eV with the Fermi level in mid-gap (3.32 eV at the valence-band top and −4.89 eV at the conduction-band bottom), under the conditions of growth that favour the defect most, with chemical potentials, counted from the elements at 0 K, of −0.40 eV for C and −1.87 eV for O, in equilibrium with H₂ gas at 1000 K and 1 bar, solid CO₂ from the Materials Project and solid HfP₂O₇ from the Materials Project. Where the energy is below zero, the defect would form until it had moved the Fermi level.", "At a charge of +2, +1, 0, −1 and −2 at least one starting structure didn't settle, or rearranged the whole cell, and is left out. It didn't settle on every site, so a lower one may have been missed. At a charge of +1, r²SCAN+rVV10's own state would be stable. It is left out, since this method can't put a further hole's energy on the same footing as the trapped first one's, so the defect may well turn positive.", "These further numbers aren't settled. A state at a charge of +1 isn't counted, since this method can't put a further, loosely held hole on the same footing as the trapped first one. If it is counted, then by r²SCAN+rVV10's own states, at +1, 0, −1 and −2, without the trapped one, (+1/0) lies 1.44 eV above the valence-band top. The distortion that traps the hole costs 1.63 eV, so that its light would peak at 3.24 eV."]}, "run_times": {"this_property": ["Our DFT code, r²SCAN single point, 2 runs (64 atoms): 12 s (18 k-points) and 21 s (60 k-points) on 16 vCPUs (AMD EPYC).", "Our DFT code, r²SCAN single point with band energies, 3 runs (64 atoms): from 10 s (30 k-points, bands at 4 k-points) to 25 s (18 k-points, bands at 21 k-points) on 16 vCPUs (AMD EPYC), summing to 55 s.", "Our DFT code, HSE06 single point with band energies (64 atoms, 8 k-points, bands at 1 k-point): 4.8 min on 16 vCPUs (AMD EPYC).", "Our DFT code, r²SCAN DFPT Γ-point phonons, permittivity and Born charges with their ground state (64 atoms, 18 k-points): 85 min on 16 vCPUs (AMD EPYC).", "pydefect, finite-size charge corrections, 24 runs: 2 to 4 s each on 4 vCPUs (AMD EPYC), summing to 73 s.", "Its runs, timed or not, include those on the perfect crystal, and any on an element, but not those behind its hull of competing phases."]}}